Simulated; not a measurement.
{"formula": "BaAg2Te2", "space_group": "P-3m1", "property": "electric field gradients and quadrupole couplings", "method": {"name": "r²SCAN+rVV10", "program": "dft", "known_error": "In our tests on 74 crystals, 83 quadrupole couplings of various elements lay typically 10% from the measured ones, and within 25% four times in five, though small ones can be far off."}, "notes": ["The gradients are for atoms at rest. Vzz is the tensor's principal value of largest size. A coupling is the size of eQVzz/h, for the isotope's tabulated quadrupole moment Q (Stone, IAEA, INDC(NDS)-0833, 2021).", "Spin–orbit coupling is left out, which can move the gradients at and beside Te. In our tests it moved some heavy elements' by next to nothing, and Bi's in Bi₂Se₃ by over half.", "The remaining notes are on the crystal's structure and ground state.", "r²SCAN+rVV10 puts Cu's and Ag's filled d levels too high, so such a compound's gap is typically 0.6 to 1.1 eV too narrow, and can close.", "With spin–orbit coupling a gap in r²SCAN+rVV10 is usually too narrow, so it needn't be nearer the real one than the gap without."], "caution": "The crystal's structure or ground state is in some doubt; see the notes after the results.", "values": {"sites": {"Ag": {"Vzz_1e21_V_per_m2": 1.42, "asymmetry": 0.0}, "Ba": {"Vzz_1e21_V_per_m2": -0.57, "asymmetry": 0.0, "Vzz_axis": "along c", "isotope": "137Ba", "quadrupole_coupling_size_MHz": 3.26, "highest_NQR_line_MHz": 1.63}, "Te": {"Vzz_1e21_V_per_m2": -4.61, "asymmetry": 0.0}}}, "structure": {"cell": {"a": 4.759, "c": 7.841}, "sites": [["Ag", "2d", "1/3", "2/3", 0.3658], ["Ba", "1a", 0, 0, 0], ["Te", "2d", "1/3", "2/3", 0.7364]], "relaxed_in": "r²SCAN+rVV10", "starting_structure": "a calculated one from the Alexandria database"}, "ground_state": {"method": "r²SCAN+rVV10", "program": "dft", "energy_above_hull_meV_per_atom": 36, "magnetic_order": "none"}, "notes_on_the_results": {"notes": ["The remaining notes are on the crystal's structure and ground state.", "The crystal lies 36 meV per atom above another structure of this formula, one from the Materials Project in space group Pnma."]}, "run_times": {"this_property": ["r²SCAN+rVV10 single point with electric field gradients (5 atoms, 288 k-points): 10 s on 4 vCPUs (AMD EPYC)."]}}